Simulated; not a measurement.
{"formula": "MnNiPtAl", "space_group": "F-43m", "property": "relaxed structure and formation energy", "method": {"name": "r²SCAN", "program": "dft", "known_error": "On magnetic metals in our tests, it missed measured formation enthalpies by 0.08 eV per atom and volumes by 2% on average. Its competing phases and elements may have used any of our builds. Put on one zero, their energies agreed within 0.13 meV per atom in nine of ten, but about one magnetic run in fifty ended in another state."}, "notes": ["A learned potential took the relaxation's first steps, and DFT finished it. No distortion of lower symmetry was looked for, except any that an order of spins or orbitals brings, so the crystal may be unstable against one.", "The values with spin–orbit coupling rest on a further run, with no atom moved and the spins started along c. All the others leave it out.", "The hull is built from a list of measured and predicted phases of these elements, in the same method. Most of those were relaxed by a learned potential and then loosely by DFT, which in a few left the potential's cell as it was.", "In our tests the cohesive energies of 22 transition metals missed by 0.4 eV per atom on average, and a compound carries its elements' errors in proportion.", "The states at the Fermi level are averaged over about 0.1 eV.", "r²SCAN can give a metal moments that are too large, or that the real one lacks, and can choose the wrong order."], "caution": "Some of these results are doubtful; see the notes after them.", "structure": {"cell": {"a": 5.993}, "sites": [["Mn", "4a", 0, 0, 0], ["Ni", "4c", 0.25, 0.25, 0.25], ["Pt", "4d", 0.75, 0.75, 0.75], ["Al", "4b", 0.5, 0.5, 0.5]], "relaxed_in": "r²SCAN", "before_relaxation": {"source": "a calculated one from the Open Quantum Materials Database", "space_group": "F-43m", "cell": {"a": 6.003}, "sites": [["Mn", "4a", 0, 0, 0], ["Ni", "4c", 0.25, 0.25, 0.25], ["Pt", "4d", 0.75, 0.75, 0.75], ["Al", "4b", 0.5, 0.5, 0.5]]}}, "values": {"formation_energy_eV_per_atom": -0.692, "energy_above_hull_meV_per_atom": 28, "cohesive_energy_eV_per_atom": 4.98, "band_gap_eV": 0.0, "states_at_fermi_level_per_eV_per_atom": 0.61, "unenhanced_sommerfeld_coefficient_mJ_per_K2_per_mol_of_atoms": 1.45, "density_g_per_cm3": 10.36, "volume_Å3_per_atom": 13.45, "magnetic_order": "ferromagnetic", "kind_of_order_is_decided_in_this_method": true, "net_moment_μB_per_formula_unit": 4.74, "formation_energy_with_spin_orbit_eV_per_atom": -0.682, "band_gap_with_spin_orbit_eV": 0.0, "states_at_fermi_level_with_spin_orbit_per_eV_per_atom": 0.61, "dimensions_of_bonding": 3, "is_polar": false, "nearest_neighbours_Å": {"Mn–Ni": 2.59, "Mn–Pt": 2.59, "Ni–Al": 2.59}, "neighbours": {"Mn": "4 Ni at 2.59 Å, 4 Pt at 2.59 Å and 6 Al at 3.00 Å", "Ni": "4 Mn at 2.59 Å, 4 Al at 2.59 Å and 6 Pt at 3.00 Å", "Pt": "4 Mn at 2.59 Å, 4 Al at 2.59 Å and 6 Ni at 3.00 Å", "Al": "4 Ni at 2.59 Å, 4 Pt at 2.59 Å and 6 Mn at 3.00 Å"}, "lowest_mixture_of_other_formulas": [{"formula": "Ni2MnAl", "space_group": "I4/mmm", "share_of_atoms": 0.5, "formation_energy_eV_per_atom": -0.505, "structure_is_by_analogy": true}, {"formula": "PtAl", "space_group": "P2_13", "share_of_atoms": 0.25, "formation_energy_eV_per_atom": -1.11, "structure_is_from": "the Materials Project"}, {"formula": "MnPt", "space_group": "P4/mmm", "share_of_atoms": 0.25, "formation_energy_eV_per_atom": -0.76, "structure_is_from": "the Materials Project"}], "energy_above_that_mixture_meV_per_atom": 28}, "notes_on_the_results": {"notes": ["In a separate calculation of its elastic constants at 0 K, a strain lowered the structure's energy, so it came out mechanically unstable. These values are for it undistorted.", "The formation energy is relative to antiferromagnetic δ-Mn (lower in r²SCAN than its usual form), ferromagnetic fcc Ni, fcc Pt and fcc Al.", "Another structure of this formula, one from Alexandria in space group I-4m2, lies 20 meV per atom below the crystal. That structure has a formation energy of −0.712 eV per atom and 13.3 Å³ per atom, and is listed with 4 atoms in its primitive cell. On its own mesh of k-points, that structure's gap is zero in r²SCAN."]}, "run_times": {"relaxation_and_ground_state": ["The learned potential PET-OMat, first guess at the structure, which DFT may not use (4 atoms): 9 s on 4 vCPUs (AMD EPYC).", "r²SCAN single point, 9 runs (spin-polarised): from 4 s (4 atoms, 6×6×6 k-mesh) to 56 s (16 atoms, 216 k-points, light settings) on 4 vCPUs (Intel Xeon), summing to 2.9 min.", "r²SCAN single point (16 atoms, 256 k-points, spin-polarised, light settings): 10 s on 16 vCPUs (AMD EPYC).", "r²SCAN relaxation (4 atoms, 9×9×9 k-mesh, spin-polarised, 4 steps): 12 s on 4 vCPUs (Intel Xeon).", "r²SCAN relaxation, 2 runs (spin-polarised, 4 steps): 6 s (4 atoms, 16×16×16 k-mesh) and 9 s (8 atoms, 392 k-points) on 16 vCPUs.", "r²SCAN single point with band energies (4 atoms, 16×16×16 k-mesh, bands at 145 k-points, spin-polarised): 31 s on 4 vCPUs (Intel Xeon).", "r²SCAN single point with density of states (4 atoms, 14×14×14 k-mesh, spin-polarised): 26 s on 4 vCPUs (Intel Xeon).", "r²SCAN+SOC single point with density of states (4 atoms, 14×14×14 k-mesh): 71 s on 16 vCPUs (Intel Xeon).", "Together these used 42 vCPU-minutes."]}}